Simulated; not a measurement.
{"formula": "Sc4CBi2", "space_group": "I4/mmm", "property": "plasma frequency and Fermi velocity", "method": {"name": "r²SCAN", "program": "The DFT code and BoltzTraP2 26.3.1", "known_error": "In our tests on 28 metals, its plasma frequencies missed the measured ones by 13% in the median and were mostly too high, most of all in the magnets Fe and FeSn, at 1.7 and 2.6 times the measured."}, "notes": ["BoltzTraP2 interpolated the bands from 161 irreducible k-points. The sums over the Fermi surface are at 300 K, without spin–orbit coupling. The plasma frequency is Drude's, unscreened. All electrons are taken to have one mean free path λ, which isn't calculated. Correlations that make electrons heavier are left out.", "These are the figures of the magnetic order that is given, and can change much with that order."], "caution": "The crystal's structure or ground state is in some doubt; see the notes after the results.", "values": {"plasma_frequency_eV": 2.51, "rms_fermi_velocity_1e5_m_per_s": 2.69, "resistivity_times_mean_free_path_1e-16_ohm_m2": 23.1, "lowest_plasma_frequency_eV": 1.9, "highest_plasma_frequency_eV": 2.76, "resistivity_times_mean_free_path_along_best_axis_1e-16_ohm_m2": 19.6, "resistivity_times_mean_free_path_along_worst_axis_1e-16_ohm_m2": 36.0, "spin_polarisation_of_current_percent": 22}, "structure": {"cell": {"a": 4.503, "c": 15.111}, "sites": [["Sc", "4c", 0, 0.5, 0], ["Sc", "4e", 0, 0, 0.1494], ["C", "2a", 0, 0, 0], ["Bi", "4e", 0, 0, 0.3529]], "relaxed_in": "r²SCAN", "starting_structure": "a calculated one from the Open Quantum Materials Database"}, "ground_state": {"method": "r²SCAN", "program": "dft", "energy_above_hull_meV_per_atom": 0, "magnetic_order": "ferromagnetic", "kind_of_order_is_decided_in_this_method": false}, "notes_on_the_results": {"notes": ["The plasma frequency is 2.76 eV in the ab plane and 1.90 along c, with a root mean square of 2.51.", "The resistivity times λ is 19.6 × 10⁻¹⁶ Ω m² in the ab plane and 36.0 along c, with a harmonic mean of 23.1.", "The mean plasma frequency is 1.96 eV for the majority spin and 1.56 eV for the minority spin, which add in squares. In these sums the two spins have 0.46 and 0.27 states per eV and atom, with root-mean-square velocities of 2.65 and 2.77 × 10⁵ m/s. With one relaxation time, the current's spin polarisation is 22%, in favour of the majority spin.", "The remaining notes are on the crystal's structure and ground state.", "The magnetic order is undecided, since the lowest states are too close to rank with confidence. DFT often gives a metal weak moments that the real one lacks, so this one's may not be real."]}, "run_times": {"this_property": ["r²SCAN single point with band energies, 3 runs (7 atoms, 576 k-points, spin-polarised): from 16 s (bands at 60 k-points) to 48 s (bands at 320 k-points) on 16 vCPUs (AMD EPYC), summing to 83 s.", "BoltzTraP2, band interpolation and Boltzmann transport, 2 runs (7 atoms, 14 bands): 5 s (60 irreducible k-points) and 5 s (161 irreducible k-points) on 4 vCPUs (AMD EPYC).", "Together these used 23 vCPU-minutes."]}}